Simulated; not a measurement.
{"material": "amorphous SiO₂/largely crystalline HfO₂ with an oxide layer of 75% Zr and 25% Lu", "family": "dipole layers between amorphous silica and largely crystalline hafnia", "design": {"dopant": "Zr", "codopant": "Lu", "share": 25}, "added_cations_1e14_per_cm2": {"Lu": 1.81, "Zr": 5.44}, "method": "Learned potentials made this structure. NEP89 quenched the two films, and PET-MAD relaxed them, and then, with every mass set to 25 u, melted the middle of the stack at 5000 K, held it at 3200 K for 4.5 ps, cooled it to 1400 K in 9 ps and then to 100 K, and relaxed it. r²SCAN at 500 eV (PAW, Γ point, dipole correction) then relaxed it for up to 12 steps, towards 0.12 eV/Å. Atoms tagged 0 stayed where the potentials put them, and those tagged 2 moved as one body. The undoped stacks' and crystalline oxides' values were calculated beforehand in the DFT code, with the same PAW files. A threshold shift is the vacuum step of a blank, which is the same stack with a layer of HfO₂, less this stack's.", "check_against_measurements": "This method missed its check: for six elements, differences between mean shifts were 0.32 V off, where 0.25 was allowed and predicting no change gives 0.44. That supports a large change's direction, and not its size. The other quantities are unchecked. No measured shift was compared for Lu. No measured shift was compared for Zr.", "limits": "There is no silicon channel, gate metal or fixed charge, and the layer was put at the interface by hand. The potentials have no explicit long-range electrostatics. PET-MAD's energies favour large dipoles more than r²SCAN's do, so it probably exaggerates differences between layers. The slab's free faces can set its gap. The melt's height is fixed by an assumed volume for each oxide, which the added thickness mostly repeats.", "note": "This is one small glass. Its step scatters from glass to glass by 0.6 to 1.2 V, depending on the layer, so only the mean of many is a prediction. A state's shares are as the DFT code divides it among the atoms, and another division would give other shares.", "zero_of_the_shifts": "The blank only adds HfO₂ to HfO₂, which should shift nothing, yet its vacuum step lies 0.26 ± 0.05 V from that of the stack with no layer, for an unknown cause. So the zero of these shifts is unsure by about that much, and those from the blank were mostly more negative than the measured ones. This layer's mean shift is negative from the blank and positive from the stack with no layer, so the calculation doesn't show which way it moves a threshold.", "threshold_shift_of_all_cells_V": {"mean": -0.093, "standard_error": 0.061, "cells": 127, "mean_from_the_stack_with_no_layer": 0.165}, "r2SCAN": {"vacuum_step_hafnia_less_silica_eV": -3.012, "slab_gap_eV": 2.928, "highest_filled_state_shares": {"Si": 0.01, "O": 0.9, "Hf": 0.0, "Zr": 0.04, "Lu": 0.06}, "lowest_empty_state_shares": {"Si": 0.0, "O": 0.39, "Hf": 0.6, "Zr": 0.0, "Lu": 0.0}, "threshold_shift_V": 1.468, "largest_force_left_eV_per_angstrom": 0.494, "dopants": {"Lu": {"effective_coordination_number": 5.3, "oxygen_bond_angstrom": 2.176, "share_of_its_oxygens_on_Si": 0.6, "share_of_its_oxygens_on_Hf": 0.0}, "Zr": {"effective_coordination_number": 5.03, "oxygen_bond_angstrom": 2.068, "share_of_its_oxygens_on_Si": 0.44, "share_of_its_oxygens_on_Hf": 0.4}}, "Si_O_Si_bridges": 42, "oxygens_on_one_Si": 12, "O_O_bonds": 0}, "structure_from_the_learned_potentials": {"cell_angstrom": [10.5, 10.5, 29.0], "elements": "Si O Si Si Si O O O O Si O O Si O O O O O Si O O Si O O Si Si O Si O Si O O O O Si O O Si O Si O O O Si Si O Si Si Si O Si O O O Si O O O O O O O O Si O O O O O Si O O Hf O Hf O O O O O O Hf O O O Hf Hf O Hf O O Hf Hf Hf O O Hf O Hf O O Hf Hf Hf O Hf O O O Hf O O Hf Hf Hf O O O O O O Hf O O Hf O O O O O O O O O O Hf O O Hf Hf O O O O Zr O O O Zr O O O Zr O O O O Zr Zr Lu O O O Zr O O Lu", "tags": "00001001110001000001110011011001110110111000011011000011100110111100100022121212221221212222211121112112212222112212212112211122222111111211111111111111111111111111111", "positions_angstrom": [[8.664, 9.329, 6.279], [10.185, 8.838, 6.218], [7.684, 6.596, 6.132], [7.259, 2.282, 8.558], [5.258, 0.095, 11.445], [2.057, 10.131, 6.2], [5.978, 1.662, 7.764], [3.1, 7.586, 13.159], [0.729, 8.042, 13.52], [2.681, 2.331, 9.194], [9.453, 3.037, 5.286], [3.985, 9.291, 7.676], [4.941, 5.082, 6.306], [0.362, 0.087, 9.988], [10.035, 4.465, 7.535], [1.264, 8.725, 8.264], [8.048, 9.364, 7.799], [1.68, 3.224, 8.332], [7.469, 8.053, 8.599], [1.171, 0.796, 12.644], [3.809, 7.423, 9.884], [0.569, 1.178, 11.193], [6.226, 5.941, 5.789], [8.746, 0.332, 5.669], [5.251, 4.301, 9.187], [1.736, 7.84, 12.273], [8.416, 2.32, 7.443], [7.887, 1.536, 11.349], [4.055, 3.193, 9.424], [5.539, 1.998, 6.219], [4.389, 0.881, 5.948], [9.11, 4.542, 14.34], [10.168, 8.044, 10.147], [7.702, 1.345, 9.748], [3.386, 0.126, 6.99], [1.807, 2.064, 10.548], [0.314, 4.879, 9.913], [2.026, 5.938, 6.153], [6.922, 0.219, 11.857], [0.861, 1.05, 14.24], [6.76, 3.745, 8.954], [6.88, 1.986, 5.296], [7.811, 8.13, 5.531], [4.512, 8.522, 8.977], [0.859, 4.606, 8.449], [0.305, 4.17, 12.412], [0.186, 5.414, 11.41], [1.22, 8.806, 6.642], [0.151, 4.144, 14.039], [5.413, 4.92, 10.661], [9.922, 4.499, 5.906], [8.8, 5.603, 5.51], [1.813, 5.718, 7.754], [5.887, 7.891, 8.458], [8.97, 7.787, 11.212], [0.565, 2.648, 14.525], [4.619, 1.558, 11.584], [4.932, 5.23, 7.909], [3.539, 5.602, 5.687], [1.882, 8.91, 11.074], [9.512, 1.589, 11.554], [0.9, 5.006, 5.389], [4.976, 9.78, 10.078], [0.85, 9.068, 9.796], [7.693, 7.936, 10.205], [8.792, 8.742, 12.48], [4.967, 3.49, 5.995], [1.839, 7.519, 5.9], [10.026, 0.178, 14.606], [8.409, 1.913, 5.872], [7.998, 6.759, 7.747], [3.024, 1.074, 8.233], [6.321, 5.285, 22.189], [7.433, 3.535, 21.898], [2.076, 1.755, 18.36], [10.154, 0.032, 21.701], [8.671, 9.051, 16.655], [7.764, 1.786, 23.712], [3.828, 4.693, 12.683], [4.955, 1.782, 23.664], [10.153, 3.528, 21.696], [3.657, 0.032, 23.287], [7.127, 2.063, 16.26], [2.185, 0.031, 21.895], [7.435, 0.037, 21.899], [10.158, 10.329, 19.581], [1.07, 1.782, 22.178], [3.692, 8.53, 19.019], [1.071, 8.782, 22.18], [2.513, 8.783, 23.71], [2.512, 1.785, 23.703], [8.909, 3.532, 23.285], [1.071, 5.281, 22.178], [7.114, 1.756, 18.187], [0.561, 1.798, 19.935], [0.859, 0.023, 17.981], [6.322, 8.786, 22.187], [1.073, 5.325, 14.681], [7.485, 8.997, 18.111], [5.917, 9.604, 15.152], [4.905, 0.035, 21.704], [4.991, 7.088, 19.596], [10.434, 7.072, 19.581], [8.908, 0.034, 23.287], [7.766, 5.283, 23.714], [10.104, 3.718, 19.534], [10.207, 1.783, 23.657], [4.956, 5.284, 23.663], [2.184, 7.032, 21.896], [6.319, 1.785, 22.188], [5.856, 3.545, 17.981], [6.963, 5.131, 16.235], [3.658, 7.031, 23.288], [3.655, 3.532, 23.287], [4.63, 10.448, 19.489], [10.152, 7.031, 21.697], [4.955, 8.782, 23.66], [1.435, 7.048, 18.256], [2.512, 5.282, 23.709], [9.148, 5.648, 18.846], [3.354, 0.252, 17.853], [8.911, 7.032, 23.288], [7.765, 8.788, 23.714], [3.331, 8.657, 15.885], [4.595, 3.48, 19.576], [3.688, 5.427, 19.383], [4.904, 7.032, 21.704], [10.207, 5.28, 23.653], [4.904, 3.532, 21.705], [2.184, 3.534, 21.892], [10.207, 8.777, 23.656], [8.158, 7.483, 14.668], [6.02, 10.475, 18.041], [0.946, 8.824, 20.112], [3.106, 5.861, 16.408], [2.257, 5.152, 17.978], [6.145, 5.213, 20.008], [7.433, 7.036, 21.904], [2.222, 8.964, 17.49], [7.278, 5.151, 18.199], [6.028, 8.851, 20.095], [8.312, 3.295, 18.817], [0.888, 5.236, 20.078], [5.949, 1.799, 19.97], [7.485, 5.646, 14.286], [8.46, 0.424, 18.783], [6.205, 6.792, 12.993], [4.616, 1.802, 14.909], [9.76, 8.757, 14.913], [3.38, 1.747, 19.904], [7.18, 2.85, 11.89], [2.135, 0.507, 15.064], [4.189, 10.316, 14.717], [9.276, 6.225, 11.683], [6.505, 7.107, 18.2], [3.33, 3.316, 17.901], [0.836, 3.548, 17.983], [5.176, 3.409, 12.208], [5.669, 3.211, 15.733], [4.443, 6.493, 11.756], [6.108, 4.046, 14.002], [4.778, 9.725, 12.765], [0.831, 8.131, 16.078], [2.179, 6.981, 14.975], [9.005, 8.521, 19.4], [1.463, 6.395, 11.596], [6.79, 8.795, 13.406]]}, "structure_after_r2SCAN": {"cell_angstrom": [10.5, 10.5, 29.0], "elements": "Si O Si Si Si O O O O Si O O Si O O O O O Si O O Si O O Si Si O Si O Si O O O O Si O O Si O Si O O O Si Si O Si Si Si O Si O O O Si O O O O O O O O Si O O O O O Si O O Hf O Hf O O O O O O Hf O O O Hf Hf O Hf O O Hf Hf Hf O O Hf O Hf O O Hf Hf Hf O Hf O O O Hf O O Hf Hf Hf O O O O O O Hf O O Hf O O O O O O O O O O Hf O O Hf Hf O O O O Zr O O O Zr O O O Zr O O O O Zr Zr Lu O O O Zr O O Lu", "tags": "00001001110001000001110011011001110110111000011011000011100110111100100022121212221221212222211121112112212222112212212112211122222111111211111111111111111111111111111", "positions_angstrom": [[8.664, 9.329, 6.279], [10.185, 8.838, 6.218], [7.684, 6.596, 6.132], [7.259, 2.282, 8.558], [5.284, 0.112, 11.379], [2.057, 10.131, 6.2], [5.978, 1.662, 7.764], [3.24, 7.651, 12.821], [0.866, 7.951, 13.228], [2.703, 2.347, 9.171], [9.453, 3.037, 5.286], [3.985, 9.291, 7.676], [4.941, 5.082, 6.306], [0.316, 0.213, 9.977], [10.035, 4.465, 7.535], [1.264, 8.725, 8.264], [8.048, 9.364, 7.799], [1.68, 3.224, 8.332], [7.469, 8.053, 8.599], [1.283, 0.945, 12.662], [3.777, 7.412, 9.835], [0.601, 1.274, 11.201], [6.226, 5.941, 5.789], [8.746, 0.332, 5.669], [5.28, 4.275, 9.157], [1.88, 7.892, 11.952], [8.416, 2.32, 7.443], [7.901, 1.591, 11.385], [4.065, 3.205, 9.351], [5.539, 1.998, 6.219], [4.389, 0.881, 5.948], [9.282, 4.822, 14.368], [10.204, 8.173, 10.153], [7.732, 1.408, 9.786], [3.386, 0.126, 6.99], [1.849, 2.116, 10.552], [0.289, 4.779, 9.942], [2.026, 5.938, 6.153], [6.948, 0.217, 11.824], [0.914, 1.238, 14.229], [6.794, 3.762, 8.891], [6.88, 1.986, 5.296], [7.811, 8.13, 5.531], [4.512, 8.522, 8.977], [0.859, 4.606, 8.449], [0.588, 4.502, 12.576], [0.288, 5.502, 11.357], [1.22, 8.806, 6.642], [0.288, 4.338, 14.163], [5.489, 4.808, 10.657], [9.922, 4.499, 5.906], [8.8, 5.603, 5.51], [1.813, 5.718, 7.754], [5.887, 7.891, 8.458], [9.018, 7.853, 11.182], [0.476, 2.774, 14.521], [4.634, 1.556, 11.334], [4.932, 5.23, 7.909], [3.539, 5.602, 5.687], [1.967, 9.107, 10.918], [9.543, 1.67, 11.62], [0.9, 5.006, 5.389], [5.025, 9.71, 10.083], [0.842, 9.216, 9.729], [7.726, 7.961, 10.208], [8.897, 8.836, 12.455], [4.967, 3.49, 5.995], [1.839, 7.519, 5.9], [10.226, 0.201, 14.558], [8.409, 1.913, 5.872], [7.998, 6.759, 7.747], [3.024, 1.074, 8.233], [6.469, 5.284, 21.658], [7.581, 3.534, 21.368], [2.273, 1.707, 17.402], [10.302, 0.032, 21.17], [8.817, 9.133, 16.291], [7.911, 1.785, 23.182], [3.748, 4.727, 12.569], [5.102, 1.781, 23.134], [10.301, 3.527, 21.166], [3.805, 0.031, 22.757], [6.987, 2.146, 15.857], [2.333, 0.03, 21.365], [7.582, 0.036, 21.368], [10.344, 10.352, 19.071], [1.217, 1.781, 21.647], [3.84, 8.558, 18.594], [1.219, 8.781, 21.65], [2.661, 8.782, 23.18], [2.66, 1.784, 23.173], [9.057, 3.531, 22.755], [1.219, 5.28, 21.648], [7.285, 1.811, 17.742], [0.742, 1.792, 19.377], [1.062, -0.008, 17.49], [6.47, 8.785, 21.656], [1.314, 5.262, 15.1], [7.65, 9.013, 17.749], [6.0, 9.81, 15.068], [5.053, 0.034, 21.174], [5.113, 7.054, 19.068], [10.684, 7.024, 19.021], [9.056, 0.034, 22.757], [7.913, 5.282, 23.184], [10.388, 3.671, 18.974], [10.355, 1.782, 23.126], [5.103, 5.283, 23.133], [2.331, 7.031, 21.366], [6.467, 1.784, 21.657], [6.068, 3.606, 17.674], [7.01, 5.163, 15.932], [3.805, 7.03, 22.758], [3.803, 3.531, 22.757], [4.794, 10.466, 18.963], [10.3, 7.03, 21.166], [5.103, 8.781, 23.13], [1.742, 6.905, 17.707], [2.66, 5.281, 23.179], [9.41, 5.67, 18.242], [3.65, 0.17, 17.199], [9.059, 7.032, 22.758], [7.913, 8.788, 23.184], [3.375, 8.729, 15.428], [4.668, 3.485, 19.064], [3.852, 5.358, 18.665], [5.052, 7.032, 21.173], [10.355, 5.279, 23.123], [5.052, 3.532, 21.175], [2.332, 3.533, 21.362], [10.355, 8.777, 23.126], [8.161, 7.533, 14.508], [6.229, 10.512, 17.63], [1.175, 8.806, 19.539], [3.697, 5.946, 15.754], [2.508, 5.087, 17.009], [6.303, 5.288, 19.563], [7.581, 7.035, 21.374], [2.338, 8.927, 17.136], [7.494, 5.191, 17.816], [6.176, 8.846, 19.598], [8.552, 3.316, 18.328], [1.033, 5.222, 19.609], [6.088, 1.804, 19.502], [7.552, 5.723, 14.01], [8.636, 0.458, 18.358], [6.295, 6.94, 12.769], [4.691, 2.077, 14.263], [9.861, 8.756, 14.588], [3.504, 1.801, 19.108], [7.14, 2.834, 12.002], [2.218, 1.024, 15.223], [4.333, 10.56, 14.644], [9.362, 6.301, 11.666], [6.675, 7.133, 17.764], [3.674, 3.28, 16.926], [1.127, 3.501, 17.419], [5.052, 3.321, 12.28], [5.553, 3.442, 15.523], [4.57, 6.433, 11.576], [6.028, 4.336, 13.826], [4.776, 9.849, 12.752], [0.952, 8.159, 15.732], [2.424, 7.107, 14.604], [9.232, 8.509, 18.943], [1.551, 6.5, 11.228], [6.826, 8.899, 13.327]]}, "run_times": ["melt and quench of 2 cells with the learned potential PET-MAD, 64 runs (167 atoms): 2,313 to 8,141 s each on 4 vCPUs (AMD EPYC, Intel Xeon).", "r²SCAN relaxation, 128 runs (167 atoms): 123 to 738 s each on 16 vCPUs (AMD EPYC, Intel Xeon).", "HSE06 single point, 4 runs (167 atoms): 659 to 696 s each on 16 vCPUs (AMD EPYC)."]}